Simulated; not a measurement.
{"formula": "Ba2Pt4InSn3", "space_group": "P-4m2", "property": "electric field gradients and quadrupole couplings", "method": {"name": "r²SCAN", "program": "dft", "known_error": "These runs use's own PAW data, which differ from the ground state's."}, "notes": ["The gradients are for atoms at rest. Vzz is the tensor's principal value of largest size. A coupling is the size of eQVzz/h, for the isotope's tabulated quadrupole moment Q (Stone, IAEA, INDC(NDS)-0833, 2021). A site's number counts its element's sites in the structure's order.", "Spin–orbit coupling is left out, which can move the gradients at and beside Pt, In and Sn. In our tests it moved some heavy elements' by next to nothing, and Bi's in Bi₂Se₃ by over half."], "caution": "Some of these results are doubtful; see the notes after them.", "values": {"sites": {"Ba": {"Vzz_1e21_V_per_m2": 1.74, "asymmetry": 0.74, "isotope": "137Ba", "quadrupole_coupling_size_MHz": 9.94, "highest_NQR_line_MHz": 5.4}, "Pt1": {"Vzz_1e21_V_per_m2": 12.5, "asymmetry": 0.0, "Vzz_axis": "along c"}, "Pt2": {"Vzz_1e21_V_per_m2": 11.5, "asymmetry": 0.0, "Vzz_axis": "along c"}, "Pt3": {"Vzz_1e21_V_per_m2": 11.6, "asymmetry": 0.16, "Vzz_axis": "at right angles to c"}, "In": {"Vzz_1e21_V_per_m2": 1.16, "asymmetry": 0.0, "isotope": "115In", "quadrupole_coupling_size_MHz": 21.7, "highest_NQR_line_MHz": 3.62}, "Sn1": {"Vzz_1e21_V_per_m2": -6.64, "asymmetry": 0.0}, "Sn2": {"Vzz_1e21_V_per_m2": -3.53, "asymmetry": 0.06}}}, "structure": {"cell": {"a": 4.767, "c": 10.688}, "sites": [["Ba", "2g", 0, 0.5, 0.2451], ["Pt", "1a", 0, 0, 0], ["Pt", "1b", 0.5, 0.5, 0], ["Pt", "2g", 0, 0.5, 0.6277], ["In", "1c", 0.5, 0.5, 0.5], ["Sn", "1d", 0, 0, 0.5], ["Sn", "2g", 0, 0.5, 0.8802]], "relaxed_in": "r²SCAN", "starting_structure": "a calculated one from the Alexandria database"}, "ground_state": {"method": "r²SCAN", "program": "dft", "energy_above_hull_meV_per_atom": 8, "magnetic_order": "none"}, "notes_on_the_results": {"notes": ["By Löwdin's projections in the DFT code, Pt1's d orbitals hold 9.13 electrons, and dxy + dx²−y² − (dxz + dyz)/2 − dz² is −0.05, with z along the axis of Vzz; Pt2's d orbitals hold 9.13 electrons, and dxy + dx²−y² − (dxz + dyz)/2 − dz² is −0.04, with z along the axis of Vzz; Pt3's d orbitals hold 9.11 electrons, and dxy + dx²−y² − (dxz + dyz)/2 − dz² is +0.01, with z along the axis of Vzz. These counts move charge from anions to cations, so they compare only between sites with like neighbours, and to about 0.03 electron. A positive imbalance makes Vzz more positive, but uneven p orbitals, which aren't counted, often outweigh it.", "The gradient at Pt1, Pt2 and Pt3 is what is left of large parts that cancel.", "At Ba, In, Sn1 and Sn2, a coarser mesh of k-points may change the gradient by up to a quarter, or by 0.04 × 10²¹ V/m² where it is small.", "We haven't compared a gradient at Pt1, Pt2 and Pt3 with measurement, so the known error doesn't cover it."]}, "run_times": {"this_property": ["r²SCAN single point with electric field gradients (10 atoms, 1,620 k-points): 70 s on 4 vCPUs (Intel Xeon).", "r²SCAN single point with electric field gradients on a coarser k-mesh as a check (10 atoms, 768 k-points): 41 s on 4 vCPUs (Intel Xeon).", "r²SCAN single point (10 atoms, 384 k-points): 49 s on 4 vCPUs (AMD EPYC).", "Together these used 11 vCPU-minutes."]}}